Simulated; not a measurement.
{"material": "amorphous Zn₀.₇Zr₀.₃O₁.₃ on Si", "family": "amorphous insulators on silicon, germanium and other cubic channels", "design": {"channel": "Si", "host": "Zn", "guest": "Zr", "share": 0.3, "nitrogen": 0}, "what": "one periodic stack of amorphous Zn₀.₇Zr₀.₃O₁.₃ and Si(001), with two interfaces", "formula": "Zn42Zr18O94Si88", "method": "A stack is periodic, with two abrupt interfaces on Si(001), and has no native oxide, interlayer, hydrogen or fixed charge. The insulator has just enough extra anions to take the electrons of the faces' cut bonds. The insulator was melted and quenched between the faces by the learned potential PET-MAD, with every mass set to 25 u, under restraints that keep the channel whole, its back bonds free of anions, the anions apart and the film unpolarised. Then r²SCAN relaxed it for up to about eight steps at one k-point, with the channel's inner planes held, and lined up the two sides by the potentials at their atoms. The insulator's edges are medians over 6 cells of the glass alone, which PET-MAD quenched and r²SCAN relaxed. They are from PBE0 with 1/ε∞ of exact exchange, in one snapshot of PET-MAD's zero-point and 300 K vibrations. The channel's edges are HSE06's at r²SCAN's lattice, with the valence edge raised as spin–orbit coupling raises r²SCAN's. The code is our DFT code, but for the channel's lattice and spin–orbit shift and the glass's ε∞, which are VASP's.", "check_against_measurements": {"summary": "This method failed its check, against internal photoemission from one group on 12 channels and photoemission from seven groups on silicon. Between channels, a change in the insulator's conduction edge over the channel's valence edge was 0.68 eV off (root mean square), where 0.5 was allowed and predicting no change gives 0.70. A change of insulator was 0.69 eV off for electrons, against 0.64, and 0.87 for holes, against 0.92. Without silica, both were about twice as far off as predicting no change. Against internal photoemission, the conduction edges of insulators other than silica lay 0.5 eV too low on silicon, on average, and 0.5 eV too high on germanium. Barriers for holes were 0.7 eV too high on average, and Al₂O₃'s and HfO₂'s on silicon 0.9 to 2.3 eV too high. Nine of the alloy channels weren't compared, SiGe among them. The channel's gap, which the barrier for electrons subtracts, is unchecked, as are the density, the permittivity and the bonds.", "properties": {}}, "caveats": ["The potential feels no long-range field, and it sets where the ions near the interface end up, and so the interface's dipole. Melting eight pairs again in r²SCAN moved their mean barriers by up to 0.7 eV, and the standard errors leave that out.", "A stack has a gap if r²SCAN gives it over 0.3 eV at its one k-point. The others are averaged in, and the mean is unsound if they are the majority.", "By our own rule, a cell is partly crystallised if its cations' strongest Bragg peak is over half a perfect crystal's. Glassy ones have 0.15 to 0.4 of it, and some lie between.", "The hybrid's gaps of these glasses can miss those of real films by about 2 eV either way. Silica's is 9.9 eV against a measured 8.9 (Afanas'ev and Stesmans, 2000)."], "this_stack": {"electron_barrier_ev": -0.117, "hole_barrier_ev": 3.202, "r2scan_gap_at_one_k_point_ev": 0.124}, "mean_of_all_stacks": {"electron_barrier_ev": 0.128, "hole_barrier_ev": 2.956, "percent_with_a_gap": 80.0}, "partly_crystallised": false, "strongest_bragg_peak_of_the_cations": 0.258, "mean_atom_of_the_channel_faces": {"bonds_to_insulator_anions": 2.125, "bonds_to_insulator_cations": 0.062, "bonds_along_the_face": 0.0, "share_with_under_four_bonds": 0.0}, "largest_force_left_ev_angstrom": 0.089, "quench_ps": 15.9, "structure_from_learned_potential": {"lattice_angstrom": [[10.88, 0.0, 0.0], [0.0, 10.88, 0.0], [0.0, 0.0, 32.877]], "sites_fractional": [["Si", 0.9763, 0.9751, 0.4157], ["Si", 0.2797, 0.2562, 0.4141], ["Si", 0.9838, 0.4812, 0.4122], ["Si", 0.2627, 0.7677, 0.4139], ["Si", 0.4763, 0.926, 0.4424], ["Si", 0.7686, 0.2655, 0.4089], ["Si", 0.4761, 0.4713, 0.4193], ["Si", 0.7728, 0.7631, 0.412], ["Si", 0.1328, 0.3703, 0.3745], ["Si", 0.3821, 0.1218, 0.3709], ["Si", 0.1202, 0.8731, 0.3735], ["Si", 0.3772, 0.6227, 0.3755], ["Si", 0.62, 0.3771, 0.3738], ["Si", 0.8771, 0.1195, 0.3721], ["Si", 0.6117, 0.8775, 0.3808], ["Si", 0.8773, 0.6226, 0.3703], ["Si", 0.0036, 0.249, 0.3318], ["Si", 0.2489, 0.0004, 0.3321], ["Si", 0.0011, 0.7496, 0.3303], ["Si", 0.2503, 0.5011, 0.3323], ["Si", 0.5007, 0.2496, 0.3308], ["Si", 0.7414, 0.9966, 0.3336], ["Si", 0.5015, 0.7498, 0.3337], ["Si", 0.7464, 0.4999, 0.331], ["Si", 0.125, 0.125, 0.2895], ["Si", 0.375, 0.375, 0.2895], ["Si", 0.125, 0.625, 0.2895], ["Si", 0.375, 0.875, 0.2895], ["Si", 0.625, 0.125, 0.2895], ["Si", 0.875, 0.375, 0.2895], ["Si", 0.625, 0.625, 0.2895], ["Si", 0.875, 0.875, 0.2895], ["Si", 0.0, 0.0, 0.2482], ["Si", 0.25, 0.25, 0.2482], ["Si", 0.0, 0.5, 0.2482], ["Si", 0.25, 0.75, 0.2482], ["Si", 0.5, 0.0, 0.2482], ["Si", 0.75, 0.25, 0.2482], ["Si", 0.5, 0.5, 0.2482], ["Si", 0.75, 0.75, 0.2482], ["Si", 0.125, 0.375, 0.2068], ["Si", 0.375, 0.125, 0.2068], ["Si", 0.125, 0.875, 0.2068], ["Si", 0.375, 0.625, 0.2068], ["Si", 0.625, 0.375, 0.2068], ["Si", 0.875, 0.125, 0.2068], ["Si", 0.625, 0.875, 0.2068], ["Si", 0.875, 0.625, 0.2068], ["Si", 0.0, 0.25, 0.1655], ["Si", 0.25, 0.0, 0.1655], ["Si", 0.0, 0.75, 0.1655], ["Si", 0.25, 0.5, 0.1655], ["Si", 0.5, 0.25, 0.1655], ["Si", 0.75, 0.0, 0.1655], ["Si", 0.5, 0.75, 0.1655], ["Si", 0.75, 0.5, 0.1655], ["Si", 0.125, 0.125, 0.1241], ["Si", 0.375, 0.375, 0.1241], ["Si", 0.125, 0.625, 0.1241], ["Si", 0.375, 0.875, 0.1241], ["Si", 0.625, 0.125, 0.1241], ["Si", 0.875, 0.375, 0.1241], ["Si", 0.625, 0.625, 0.1241], ["Si", 0.875, 0.875, 0.1241], ["Si", 0.0016, 0.0021, 0.0815], ["Si", 0.2507, 0.2483, 0.0823], ["Si", 0.9968, 0.5044, 0.0835], ["Si", 0.251, 0.7506, 0.0823], ["Si", 0.5012, 0.0001, 0.0816], ["Si", 0.7507, 0.2478, 0.0828], ["Si", 0.4974, 0.5038, 0.0826], ["Si", 0.7465, 0.7533, 0.0813], ["Si", 0.1223, 0.3765, 0.044], ["Si", 0.3772, 0.1257, 0.0405], ["Si", 0.1286, 0.876, 0.0406], ["Si", 0.378, 0.6302, 0.0391], ["Si", 0.6223, 0.3752, 0.0443], ["Si", 0.8768, 0.128, 0.0393], ["Si", 0.6269, 0.881, 0.0373], ["Si", 0.8785, 0.6343, 0.0409], ["Si", 0.9826, 0.277, 0.0002], ["Si", 0.2714, 0.9823, 0.9994], ["Si", 0.9966, 0.765, 0.9972], ["Si", 0.219, 0.5263, 0.0053], ["Si", 0.5049, 0.2516, 0.0007], ["Si", 0.7802, 0.9821, 0.9966], ["Si", 0.4817, 0.7763, 0.9961], ["Si", 0.7654, 0.4857, 0.0064], ["O", 0.1136, 0.63, 0.9908], ["Zn", 0.3391, 0.1252, 0.777], ["Zr", 0.0367, 0.7373, 0.683], ["O", 0.2464, 0.9639, 0.5163], ["O", 0.2855, 0.9544, 0.8655], ["O", 0.7338, 0.2186, 0.4557], ["Zn", 0.991, 0.4548, 0.8153], ["Zn", 0.3928, 0.1141, 0.8689], ["O", 0.9567, 0.5443, 0.9117], ["O", 0.2367, 0.7141, 0.7994], ["O", 0.1866, 0.1854, 0.6663], ["O", 0.8723, 0.8694, 0.4271], ["O", 0.7241, 0.0915, 0.8583], ["Zr", 0.1404, 0.1129, 0.5013], ["Zr", 0.6425, 0.1477, 0.7958], ["Zn", 0.1434, 0.994, 0.6552], ["Zn", 0.6343, 0.4912, 0.5135], ["Zr", 0.2486, 0.6086, 0.5857], ["Zn", 0.2929, 0.7766, 0.7392], ["O", 0.1759, 0.4284, 0.7115], ["O", 0.8335, 0.2925, 0.5902], ["O", 0.7209, 0.5249, 0.9613], ["O", 0.8975, 0.5813, 0.6749], ["O", 0.6703, 0.7783, 0.6557], ["Zn", 0.869, 0.3071, 0.4809], ["Zn", 0.0522, 0.7329, 0.7899], ["O", 0.635, 0.6496, 0.5392], ["Zr", 0.8175, 0.8964, 0.6418], ["Zn", 0.6631, 0.0803, 0.4834], ["O", 0.8937, 0.5282, 0.5938], ["O", 0.9933, 0.2851, 0.8367], ["O", 0.0037, 0.1051, 0.736], ["O", 0.8236, 0.8156, 0.8745], ["O", 0.7369, 0.0345, 0.6099], ["Zn", 0.6595, 0.9635, 0.5614], ["O", 0.998, 0.619, 0.8318], ["O", 0.2677, 0.2102, 0.5391], ["Zn", 0.015, 0.2149, 0.7809], ["O", 0.1607, 0.8737, 0.6997], ["Zr", 0.1246, 0.6035, 0.9257], ["O", 0.5145, 0.8623, 0.5712], ["Zn", 0.8627, 0.6028, 0.4835], ["Zn", 0.4014, 0.6481, 0.4822], ["O", 0.2884, 0.4248, 0.6018], ["Zr", 0.9513, 0.6982, 0.5756], ["Zr", 0.4533, 0.233, 0.5376], ["O", 0.2155, 0.1895, 0.4525], ["O", 0.6108, 0.1401, 0.5416], ["Zn", 0.8563, 0.6415, 0.8696], ["O", 0.4187, 0.3305, 0.9706], ["O", 0.0148, 0.0163, 0.4621], ["O", 0.9226, 0.3367, 0.6759], ["Zn", 0.7102, 0.6308, 0.6841], ["O", 0.1305, 0.7576, 0.5751], ["O", 0.475, 0.11, 0.8147], ["Zn", 0.3377, 0.8533, 0.8178], ["Zr", 0.9718, 0.3902, 0.5551], ["O", 0.0267, 0.2514, 0.9545], ["Zr", 0.639, 0.1342, 0.9161], ["Zn", 0.2868, 0.2849, 0.6979], ["Zr", 0.2389, 0.2236, 0.6044], ["O", 0.182, 0.432, 0.802], ["Zn", 0.2889, 0.5445, 0.6765], ["O", 0.4347, 0.2317, 0.5976], ["O", 0.5226, 0.7408, 0.9487], ["Zn", 0.8943, 0.9077, 0.918], ["Zn", 0.5742, 0.3356, 0.6984], ["O", 0.6983, 0.4717, 0.7095], ["O", 0.4308, 0.6165, 0.6089], ["O", 0.6383, 0.2323, 0.7418], ["O", 0.4472, 0.5036, 0.805], ["O", 0.4184, 0.4015, 0.6739], ["O", 0.2588, 0.2313, 0.8894], ["O", 0.0126, 0.5416, 0.4567], ["O", 0.8759, 0.3722, 0.4231], ["O", 0.3778, 0.3604, 0.4318], ["Zn", 0.0003, 0.1805, 0.6816], ["O", 0.0682, 0.2777, 0.5919], ["Zn", 0.1469, 0.8943, 0.9196], ["O", 0.739, 0.9365, 0.5076], ["O", 0.0112, 0.2647, 0.51], ["O", 0.035, 0.0108, 0.8925], ["O", 0.3129, 0.9406, 0.765], ["O", 0.5191, 0.5253, 0.4641], ["Zn", 0.1397, 0.9855, 0.7505], ["O", 0.5018, 0.0067, 0.907], ["O", 0.7842, 0.7929, 0.5857], ["O", 0.8142, 0.4506, 0.5127], ["Zn", 0.8431, 0.2295, 0.8572], ["O", 0.7369, 0.69, 0.4541], ["O", 0.247, 0.7477, 0.9128], ["O", 0.3751, 0.8792, 0.9825], ["O", 0.0052, 0.0257, 0.546], ["O", 0.9636, 0.0457, 0.6448], ["O", 0.0252, 0.9085, 0.7922], ["O", 0.4713, 0.5174, 0.8989], ["Zr", 0.3272, 0.4661, 0.7643], ["O", 0.6021, 0.1688, 0.9754], ["Zn", 0.1182, 0.6463, 0.4968], ["O", 0.5115, 0.2642, 0.8916], ["O", 0.2153, 0.4924, 0.8843], ["Zr", 0.9974, 0.4678, 0.7143], ["Zn", 0.2115, 0.5856, 0.8366], ["Zn", 0.7421, 0.3795, 0.7594], ["Zn", 0.1805, 0.2904, 0.8402], ["Zn", 0.3812, 0.8577, 0.5313], ["O", 0.4701, 0.7707, 0.8535], ["O", 0.9717, 0.7987, 0.6288], ["Zn", 0.6366, 0.3866, 0.8683], ["O", 0.6494, 0.5408, 0.6248], ["O", 0.3261, 0.6758, 0.534], ["O", 0.7671, 0.0113, 0.947], ["O", 0.7547, 0.9994, 0.7836], ["O", 0.8733, 0.3828, 0.9922], ["Zn", 0.6765, 0.1962, 0.5973], ["O", 0.7604, 0.2914, 0.9059], ["Zn", 0.9445, 0.1278, 0.5917], ["O", 0.5191, 0.3983, 0.548], ["O", 0.2197, 0.0368, 0.6052], ["O", 0.237, 0.6929, 0.4565], ["Zr", 0.8002, 0.4241, 0.6375], ["Zn", 0.1509, 0.9276, 0.5661], ["Zr", 0.6011, 0.7126, 0.596], ["O", 0.3396, 0.8953, 0.4252], ["O", 0.4912, 0.8158, 0.4781], ["Zn", 0.5226, 0.6019, 0.8446], ["O", 0.2431, 0.4819, 0.958], ["Zr", 0.4839, 0.4278, 0.6142], ["O", 0.4963, 0.0549, 0.466], ["O", 0.0168, 0.7779, 0.9456], ["O", 0.0907, 0.5389, 0.5478], ["O", 0.8838, 0.8745, 0.9955], ["Zn", 0.1246, 0.1498, 0.9216], ["O", 0.3618, 0.2848, 0.7503], ["O", 0.1687, 0.6363, 0.6468], ["Zn", 0.1131, 0.9991, 0.8383], ["O", 0.9524, 0.7377, 0.5137], ["Zn", 0.7838, 0.9286, 0.8356], ["O", 0.0419, 0.6428, 0.7371], ["Zn", 0.9168, 0.9189, 0.5052], ["Zn", 0.6107, 0.5981, 0.9248], ["Zr", 0.3613, 0.3846, 0.9153], ["O", 0.3499, 0.618, 0.7262], ["Zn", 0.6568, 0.7779, 0.4993], ["O", 0.7111, 0.3143, 0.8168], ["Zn", 0.8906, 0.9593, 0.7484], ["Zr", 0.4122, 0.8433, 0.9042], ["O", 0.926, 0.3836, 0.7636], ["O", 0.6362, 0.3137, 0.6399], ["Zn", 0.8552, 0.4166, 0.9304], ["O", 0.1745, 0.1387, 0.8039], ["O", 0.211, 0.0251, 0.9564], ["O", 0.6906, 0.5625, 0.8698], ["O", 0.8885, 0.8566, 0.7007]]}, "structure_after_r2scan": {"lattice_angstrom": [[10.88, 0.0, 0.0], [0.0, 10.88, 0.0], [0.0, 0.0, 32.877]], "sites_fractional": [["Si", 0.9803, 0.9676, 0.4139], ["Si", 0.2857, 0.246, 0.411], ["Si", 0.9864, 0.473, 0.4098], ["Si", 0.266, 0.7598, 0.4135], ["Si", 0.4834, 0.9171, 0.4402], ["Si", 0.7699, 0.2593, 0.4071], ["Si", 0.4793, 0.4632, 0.4178], ["Si", 0.7779, 0.7543, 0.4103], ["Si", 0.1362, 0.3628, 0.3739], ["Si", 0.3983, 0.1062, 0.3722], ["Si", 0.126, 0.8692, 0.3726], ["Si", 0.3802, 0.6166, 0.375], ["Si", 0.6207, 0.3704, 0.3724], ["Si", 0.8799, 0.1139, 0.3712], ["Si", 0.6158, 0.8688, 0.3812], ["Si", 0.8818, 0.6164, 0.3685], ["Si", 0.0026, 0.2477, 0.3311], ["Si", 0.2526, 0.0026, 0.3319], ["Si", 0.0023, 0.7494, 0.3296], ["Si", 0.2494, 0.4988, 0.3319], ["Si", 0.4958, 0.2461, 0.3301], ["Si", 0.7403, 0.9934, 0.3335], ["Si", 0.5012, 0.7478, 0.3333], ["Si", 0.7456, 0.4972, 0.3304], ["Si", 0.125, 0.125, 0.2895], ["Si", 0.375, 0.375, 0.2895], ["Si", 0.125, 0.625, 0.2895], ["Si", 0.375, 0.875, 0.2895], ["Si", 0.625, 0.125, 0.2895], ["Si", 0.875, 0.375, 0.2895], ["Si", 0.625, 0.625, 0.2895], ["Si", 0.875, 0.875, 0.2895], ["Si", 0.0, 0.0, 0.2482], ["Si", 0.25, 0.25, 0.2482], ["Si", 0.0, 0.5, 0.2482], ["Si", 0.25, 0.75, 0.2482], ["Si", 0.5, 0.0, 0.2482], ["Si", 0.75, 0.25, 0.2482], ["Si", 0.5, 0.5, 0.2482], ["Si", 0.75, 0.75, 0.2482], ["Si", 0.125, 0.375, 0.2068], ["Si", 0.375, 0.125, 0.2068], ["Si", 0.125, 0.875, 0.2068], ["Si", 0.375, 0.625, 0.2068], ["Si", 0.625, 0.375, 0.2068], ["Si", 0.875, 0.125, 0.2068], ["Si", 0.625, 0.875, 0.2068], ["Si", 0.875, 0.625, 0.2068], ["Si", 0.0, 0.25, 0.1655], ["Si", 0.25, 0.0, 0.1655], ["Si", 0.0, 0.75, 0.1655], ["Si", 0.25, 0.5, 0.1655], ["Si", 0.5, 0.25, 0.1655], ["Si", 0.75, 0.0, 0.1655], ["Si", 0.5, 0.75, 0.1655], ["Si", 0.75, 0.5, 0.1655], ["Si", 0.125, 0.125, 0.1241], ["Si", 0.375, 0.375, 0.1241], ["Si", 0.125, 0.625, 0.1241], ["Si", 0.375, 0.875, 0.1241], ["Si", 0.625, 0.125, 0.1241], ["Si", 0.875, 0.375, 0.1241], ["Si", 0.625, 0.625, 0.1241], ["Si", 0.875, 0.875, 0.1241], ["Si", 0.0012, 0.0018, 0.0814], ["Si", 0.2509, 0.2482, 0.0826], ["Si", 0.9972, 0.5041, 0.0833], ["Si", 0.2504, 0.7507, 0.0822], ["Si", 0.5005, 0.0009, 0.0815], ["Si", 0.7505, 0.2484, 0.0825], ["Si", 0.4972, 0.5041, 0.0826], ["Si", 0.7471, 0.753, 0.0814], ["Si", 0.123, 0.3751, 0.0435], ["Si", 0.3763, 0.1267, 0.04], ["Si", 0.1273, 0.8754, 0.0401], ["Si", 0.3764, 0.6294, 0.0385], ["Si", 0.6234, 0.3779, 0.0439], ["Si", 0.8768, 0.1274, 0.0388], ["Si", 0.627, 0.8811, 0.0373], ["Si", 0.8794, 0.6355, 0.0406], ["Si", 0.9819, 0.2779, 0.0], ["Si", 0.2698, 0.9826, 0.9996], ["Si", 0.9989, 0.7626, 0.9959], ["Si", 0.2168, 0.5255, 0.0046], ["Si", 0.5044, 0.2547, 0.0014], ["Si", 0.7804, 0.9807, 0.9965], ["Si", 0.4804, 0.7777, 0.9968], ["Si", 0.7666, 0.4881, 0.0059], ["O", 0.11, 0.6275, 0.9894], ["Zn", 0.3377, 0.1245, 0.779], ["Zr", 0.0481, 0.7332, 0.6822], ["O", 0.255, 0.9552, 0.5152], ["O", 0.281, 0.9587, 0.8667], ["O", 0.7375, 0.2114, 0.4542], ["Zn", 0.9891, 0.4559, 0.8156], ["Zn", 0.3905, 0.1161, 0.8699], ["O", 0.9579, 0.5439, 0.9076], ["O", 0.2307, 0.7193, 0.802], ["O", 0.1969, 0.1799, 0.6649], ["O", 0.8771, 0.8614, 0.4256], ["O", 0.7242, 0.0925, 0.8574], ["Zr", 0.1499, 0.1036, 0.499], ["Zr", 0.6441, 0.1452, 0.796], ["Zn", 0.1564, 0.9906, 0.655], ["Zn", 0.6411, 0.4831, 0.5124], ["Zr", 0.2578, 0.6007, 0.5839], ["Zn", 0.2952, 0.7712, 0.743], ["O", 0.1836, 0.4241, 0.7101], ["O", 0.844, 0.2859, 0.589], ["O", 0.7262, 0.5274, 0.9601], ["O", 0.9055, 0.5744, 0.6735], ["O", 0.6803, 0.7703, 0.6543], ["Zn", 0.8745, 0.298, 0.479], ["Zn", 0.0492, 0.7273, 0.7914], ["O", 0.6457, 0.6418, 0.5381], ["Zr", 0.8273, 0.8892, 0.6411], ["Zn", 0.6692, 0.0717, 0.4816], ["O", 0.9079, 0.5196, 0.5924], ["O", 0.9913, 0.2867, 0.8363], ["O", 0.0104, 0.1013, 0.7357], ["O", 0.8209, 0.8179, 0.8752], ["O", 0.7515, 0.0277, 0.608], ["Zn", 0.6718, 0.9561, 0.5599], ["O", 0.9523, 0.6187, 0.8226], ["O", 0.278, 0.1999, 0.538], ["Zn", 0.0217, 0.216, 0.7801], ["O", 0.1673, 0.8708, 0.6994], ["Zr", 0.1243, 0.6027, 0.9241], ["O", 0.5261, 0.8548, 0.5694], ["Zn", 0.8668, 0.5926, 0.482], ["Zn", 0.4076, 0.6393, 0.4813], ["O", 0.298, 0.4165, 0.6002], ["Zr", 0.9579, 0.6913, 0.5743], ["Zr", 0.463, 0.2241, 0.5369], ["O", 0.223, 0.1806, 0.4506], ["O", 0.6205, 0.1318, 0.5413], ["Zn", 0.8454, 0.6426, 0.8689], ["O", 0.4178, 0.3351, 0.9714], ["O", 0.0218, 0.0073, 0.4604], ["O", 0.9341, 0.3317, 0.6742], ["Zn", 0.72, 0.625, 0.6835], ["O", 0.1372, 0.7475, 0.5732], ["O", 0.4759, 0.1104, 0.8154], ["Zn", 0.334, 0.8588, 0.8201], ["Zr", 0.9825, 0.381, 0.5527], ["O", 0.0216, 0.2573, 0.953], ["Zr", 0.6385, 0.1362, 0.9166], ["Zn", 0.2958, 0.2811, 0.6963], ["Zr", 0.2479, 0.2144, 0.6028], ["O", 0.1745, 0.431, 0.8002], ["Zn", 0.3033, 0.5437, 0.6757], ["O", 0.4433, 0.2238, 0.5969], ["O", 0.5222, 0.7427, 0.9491], ["Zn", 0.891, 0.9047, 0.9201], ["Zn", 0.5847, 0.3309, 0.6973], ["O", 0.7034, 0.4691, 0.71], ["O", 0.4402, 0.6084, 0.6096], ["O", 0.6434, 0.2284, 0.7413], ["O", 0.4177, 0.5163, 0.8099], ["O", 0.4273, 0.3959, 0.673], ["O", 0.2571, 0.2321, 0.8903], ["O", 0.0156, 0.5315, 0.4547], ["O", 0.8764, 0.3668, 0.4215], ["O", 0.3793, 0.3544, 0.4294], ["Zn", 0.0078, 0.174, 0.6809], ["O", 0.0777, 0.2656, 0.589], ["Zn", 0.1459, 0.8945, 0.9187], ["O", 0.7476, 0.9289, 0.5058], ["O", 0.0172, 0.2546, 0.5078], ["O", 0.0306, 0.0121, 0.8927], ["O", 0.3144, 0.9389, 0.7659], ["O", 0.5233, 0.5145, 0.4632], ["Zn", 0.1418, 0.9792, 0.7505], ["O", 0.4991, 0.0107, 0.9066], ["O", 0.7934, 0.787, 0.5845], ["O", 0.8221, 0.4408, 0.5119], ["Zn", 0.845, 0.2273, 0.8579], ["O", 0.7429, 0.6808, 0.4527], ["O", 0.2467, 0.747, 0.9102], ["O", 0.3743, 0.8805, 0.9818], ["O", 0.0145, 0.0151, 0.5447], ["O", 0.9754, 0.0391, 0.6438], ["O", 0.0269, 0.9066, 0.7922], ["O", 0.4613, 0.5254, 0.9004], ["Zr", 0.319, 0.4584, 0.7632], ["O", 0.5995, 0.1737, 0.9743], ["Zn", 0.1191, 0.6322, 0.4942], ["O", 0.5108, 0.2692, 0.8912], ["O", 0.2132, 0.4875, 0.8819], ["Zr", 0.0043, 0.4636, 0.7136], ["Zn", 0.2558, 0.581, 0.8362], ["Zn", 0.7483, 0.3753, 0.7593], ["Zn", 0.1742, 0.2978, 0.8433], ["Zn", 0.3928, 0.8515, 0.5288], ["O", 0.4675, 0.7756, 0.854], ["O", 0.9804, 0.7905, 0.6279], ["Zn", 0.6401, 0.3843, 0.8684], ["O", 0.6607, 0.5325, 0.6224], ["O", 0.3424, 0.6687, 0.5347], ["O", 0.7628, 0.0144, 0.9471], ["O", 0.7575, 0.9977, 0.7829], ["O", 0.8738, 0.3846, 0.992], ["Zn", 0.6874, 0.1884, 0.5968], ["O", 0.7618, 0.2923, 0.9056], ["Zn", 0.954, 0.1172, 0.5901], ["O", 0.5282, 0.3913, 0.5478], ["O", 0.2319, 0.0269, 0.6043], ["O", 0.242, 0.6836, 0.4564], ["Zr", 0.812, 0.4174, 0.6354], ["Zn", 0.1608, 0.9182, 0.565], ["Zr", 0.609, 0.705, 0.5947], ["O", 0.3433, 0.8856, 0.4254], ["O", 0.4979, 0.8055, 0.4766], ["Zn", 0.5209, 0.6052, 0.847], ["O", 0.239, 0.4814, 0.9569], ["Zr", 0.4937, 0.4202, 0.613], ["O", 0.5022, 0.0428, 0.4663], ["O", 0.0206, 0.774, 0.9439], ["O", 0.1039, 0.527, 0.5452], ["O", 0.8836, 0.8724, 0.9901], ["Zn", 0.122, 0.1494, 0.923], ["O", 0.364, 0.2807, 0.7503], ["O", 0.1817, 0.6334, 0.646], ["Zn", 0.1094, 0.0017, 0.8389], ["O", 0.9575, 0.7274, 0.5124], ["Zn", 0.7875, 0.9299, 0.8357], ["O", 0.0522, 0.6385, 0.7356], ["Zn", 0.9255, 0.9104, 0.5035], ["Zn", 0.6043, 0.5929, 0.9272], ["Zr", 0.3608, 0.3842, 0.9161], ["O", 0.3503, 0.6138, 0.7276], ["Zn", 0.6639, 0.7703, 0.4974], ["O", 0.7114, 0.3136, 0.8161], ["Zn", 0.8938, 0.9555, 0.7481], ["Zr", 0.4122, 0.8449, 0.9058], ["O", 0.9317, 0.3758, 0.7616], ["O", 0.6461, 0.3067, 0.6388], ["Zn", 0.864, 0.4139, 0.9304], ["O", 0.1746, 0.1419, 0.8053], ["O", 0.2094, 0.0242, 0.9561], ["O", 0.6817, 0.5606, 0.87], ["O", 0.8968, 0.8518, 0.7001]]}, "definitions": "The barrier for holes is the channel's valence edge less the insulator's, and that for electrons is the insulator's conduction edge less the channel's. By our own rule, the glass's valence edge passes over one filled level for every 20 anions, which in oxides usually puts it 0.2 to 0.7 eV under the highest, and with nitrogen can put it further. Its conduction edge passes over up to as many empty levels that are spread over fewer than ten atoms.", "run_times": ["r²SCAN and HSE06 on the channel's crystal in our DFT code (8 atoms): 26 s on 16 vCPUs (Intel Xeon).", "melt, quench and vibrations of the glass with PET-MAD, 6 runs (122 atoms): 2,888 to 3,012 s each on 4 vCPUs (AMD EPYC).", "r²SCAN relaxation of the glass in our DFT code, 6 runs (122 atoms): 126 to 508 s each on 16 vCPUs (AMD EPYC).", "levels of the glass in our DFT code, once with HSE06 and twice with dielectric-dependent PBE0, 6 runs (122 atoms): 383 to 909 s each on 16 vCPUs (AMD EPYC, Intel Xeon).", "melt and quench of the insulator on the channel with PET-MAD, 10 runs (242 atoms): 646 to 1,428 s each on 16 vCPUs (AMD EPYC, Intel Xeon).", "r²SCAN relaxation of the stack in our DFT code, 10 runs (242 atoms): 159 to 606 s each on 16 vCPUs (AMD EPYC, Intel Xeon)."]}